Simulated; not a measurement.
{"reaction": "Si(nPr)(OMe)3 → Si(nPr)(OMe)2 + OMe", "what": "Loss of OMe from trimethoxy(propyl)silane as a radical, in the gas", "ligands": {"nPr": "propyl", "OMe": "methoxo"}, "about": "Each species is calculated as one uncharged molecule in vacuum, in its lowest form found, whatever its form in a real solid, liquid or vapour. Molecules are chosen to fill series, and some have never been made.", "series": ["Loss of OMe from Si(OMe)3Z as a radical, in the gas"], "method": {"program": "The DFT code, in Gaussian basis sets, with all electrons and scalar relativity (X2C).", "structures": "Shapes, conformers and spins were searched with the learned potential OrbMol-v2. The lowest few of each spin were then relaxed in PBE0-D3(BJ), which also gave the harmonic vibrations. That used x2c-TZVPPall on C and H, and the energies' basis on other atoms.", "energies": "Single points on those structures, each with a search for lower electronic states, in x2c-TZVPPall (quadruple zeta from K on) with added diffuse functions, and with no counterpoise correction. Open shells are unrestricted, and so is a singlet where that lowers it. Each species has the spin that is lowest in ωB97M-V, which is the main method. ωB97M(2) is a double hybrid.", "CCSD(T)": "On restricted Hartree–Fock orbitals, in x2c-TZVPPall, plus MP2's change on going to x2c-QZVPPall with added diffuse functions. Hf to Hg instead have cc-pwCVTZ-PP and cc-pwCVQZ-PP, with core potentials. The valence is correlated, with any shells just under it, and the rest is frozen. It isn't extrapolated to a complete basis.", "thermal_terms": "An ideal gas at 1 bar, of rigid rotors with PBE0-D3(BJ)'s unscaled harmonic vibrations. The entropy of modes under about 100 cm⁻¹ is damped by Grimme's formula. Only one conformer counts, so entropies and free energies of floppy molecules are rough. All the methods share these terms, and the spin–orbit shift.", "charges_and_bond_orders": "Intrinsic charges and spin populations come from the DFT code's own form of intrinsic atomic orbitals, and bond orders are Wiberg–Mayer indices in similar orbitals.", "spin_orbit_coupling": "Only degenerate radicals' first-order lowering is counted, from their PBE0 orbitals, or for a free atom from the DFT code's built-in PBE atom."}, "check_against_measurements": "This reaction counts as unchecked, as the check had too few cases like it. On 36 measured main-group bond enthalpies (nearly all to H, halogens or alkyls, and none of them to Ga or In), ωB97M-V is off by a mean of 10 kJ/mol (3.1%), and passes the marks that were set beforehand.", "check_of_the_search": "Of 139 random reactions that were searched again, with 2.5 times the effort and other random starts, 0 of 263 species and 2 of 32 saddles came out over 4 kJ/mol lower. The largest fall in a barrier was 41 kJ/mol (13%). The reaction enthalpies moved by a mean of 0.1 kJ/mol (0.04%). That leaves out 1 whose repeat hadn't ended.", "products_less_reactants": {"enthalpy_at_298_K_kJ_per_mol": {"ωB97M-V": 510.9, "PBE0-D3(BJ)": 477.7, "r²SCAN-D4": 472.9, "ωB97M(2)": 511.5, "CCSD(T)": 515.8}, "agreement": "The 5 values agree on its sign. They span 43 kJ/mol, or 8% of ωB97M-V's.", "its_parts_kJ_per_mol": {"ωB97M-V electronic energy": 528.2, "spin–orbit shift": -0.8, "PBE0-D3(BJ) zero-point energy": -19.3, "heating to 298 K": 2.7}, "PBE0-D3(BJ)_entropy_at_298_K_J_per_mol_K": 180, "ωB97M-V_Gibbs_energy_at_1_bar_kJ_per_mol": {"298 K": 457, "500 K": 419, "700 K": 381}, "D3(BJ)_dispersion's_part_of_PBE0's_value_kJ_per_mol": 9.9}, "the_broken_bond_in_PBE0-D3(BJ)": {"ligand": "OMe", "distances_Å": {"Si–O": 1.642}, "bond_order": 0.75, "relaxed_force_constant_N_per_m": 454, "ligand's_intrinsic_charge_e": -0.47, "ligand's_Bader_charge_e": -0.83, "electronic_energy_to_part_the_unrelaxed_fragments_kJ_per_mol": 502, "their_relaxation_afterwards_kJ_per_mol": {"the rest": -2, "the ligand": -5}}, "ceilings_on_the_rate": {"method": "A rough ceiling, as no path was searched: the equilibrium constant, times the rate at which the two products would rejoin if every collision of hard spheres 5 Å across did so, and at most kT/h. A barrier to rejoining, a change of spin or the need to line up makes the real rate lower, perhaps by powers of ten. It's the forward rate alone, in the high-pressure limit, so a small molecule at a reactor's pressure can be far slower, and a surface far faster. The rates aren't checked against measurements, and an error of 10 kJ/mol changes one 8-fold at 300 °C. The methods share their entropies, whose error can be tenfold too, and isn't in the spread.", "200 °C": {"log10_of_the_rate_per_s": {"ωB97M-V": -36.9, "PBE0-D3(BJ)": -33.3, "r²SCAN-D4": -32.8, "ωB97M(2)": -37.0, "CCSD(T)": -37.5}, "spread_across_methods_in_powers_of_ten": 4.7, "in_ωB97M-V": {"set_by": "the products' parting", "ΔH_kJ_per_mol": 510, "log10_of_the_prefactor_of_exp(−ΔH/RT)_per_s": 19.4}}, "300 °C": {"log10_of_the_rate_per_s": {"ωB97M-V": -27.1, "PBE0-D3(BJ)": -24.1, "r²SCAN-D4": -23.6, "ωB97M(2)": -27.1, "CCSD(T)": -27.5}, "spread_across_methods_in_powers_of_ten": 3.9, "in_ωB97M-V": {"set_by": "the products' parting", "ΔH_kJ_per_mol": 510, "log10_of_the_prefactor_of_exp(−ΔH/RT)_per_s": 19.4}}, "400 °C": {"log10_of_the_rate_per_s": {"ωB97M-V": -20.2, "PBE0-D3(BJ)": -17.6, "r²SCAN-D4": -17.2, "ωB97M(2)": -20.2, "CCSD(T)": -20.5}, "spread_across_methods_in_powers_of_ten": 3.3, "in_ωB97M-V": {"set_by": "the products' parting", "ΔH_kJ_per_mol": 509, "log10_of_the_prefactor_of_exp(−ΔH/RT)_per_s": 19.3}}}, "species": [{"species": "Si(nPr)(OMe)3", "name": "trimethoxy(propyl)silane", "formula": "C6H16O3Si", "spin": "singlet", "starts_relaxed": {"by the learned potential": 40, "by DFT, until clearly higher": 3}, "in_PBE0-D3(BJ)": {"bonds_to_the_centre": [{"ligand": "nPr", "count": 1, "distances_Å": {"Si–C": 1.853}, "bond_order": 0.82, "relaxed_force_constant_N_per_m": 302, "ligand's_intrinsic_charge_e": -0.31}, {"ligand": "OMe", "count": 2, "distances_Å": {"Si–O": 1.631}, "bond_order": 0.78, "relaxed_force_constant_N_per_m": 480, "ligand's_intrinsic_charge_e": -0.46}, {"ligand": "OMe", "count": 1, "distances_Å": {"Si–O": 1.642}, "bond_order": 0.75, "relaxed_force_constant_N_per_m": 454, "ligand's_intrinsic_charge_e": -0.47}], "angles_degrees": {"C–Si–O": [107, 112, 113], "O–Si–O": [105, 108, 112]}, "centre's_charge_e": {"intrinsic": 1.69, "Bader": 3.17}, "dipole_moment_D": 0.99, "highest_filled_level_eV": -7.83, "orbital_gap_eV": 7.65, "zero_point_energy_kJ_per_mol": 585.2, "entropy_at_298_K_J_per_mol_K": 517, "strongest_harmonic_infrared_bands_[cm⁻¹,km/mol]": [[839, 123], [1147, 555], [1216, 248], [3017, 122], [3116, 145]], "atoms_Å": "Si 0.000 0.000 0.000; C 4.178 0.383 -0.481; C 2.714 0.771 -0.366; C 1.799 -0.428 -0.126; H 4.525 -0.109 0.431; H 4.814 1.254 -0.653; H 4.335 -0.314 -1.309; H 2.585 1.490 0.448; H 2.400 1.292 -1.276; H 1.918 -1.161 -0.934; H 2.101 -0.948 0.791; C -1.366 1.687 1.576; O -0.157 1.042 1.245; H -1.203 2.275 2.479; H -2.166 0.965 1.768; H -1.687 2.355 0.772; C -0.850 0.081 -2.552; O -0.588 0.735 -1.334; H -1.517 -0.774 -2.410; H -1.328 0.792 -3.227; H 0.074 -0.271 -3.024; C -0.758 -2.255 1.255; O -0.931 -1.337 0.202; H 0.168 -2.827 1.139; H -1.596 -2.953 1.243; H -0.737 -1.755 2.229"}}, {"species": "Si(nPr)(OMe)2", "name": "dimethoxo(propyl)silicon", "formula": "C5H13O2Si", "spin": "doublet", "⟨S²⟩_in_ωB97M-V": 0.751, "starts_relaxed": {"by the learned potential": 40, "by DFT, until clearly higher": 3}, "in_PBE0-D3(BJ)": {"bonds_to_the_centre": [{"ligand": "nPr", "count": 1, "distances_Å": {"Si–C": 1.878}, "bond_order": 0.88, "relaxed_force_constant_N_per_m": 257, "ligand's_intrinsic_charge_e": -0.27}, {"ligand": "OMe", "count": 1, "distances_Å": {"Si–O": 1.64}, "bond_order": 0.85, "relaxed_force_constant_N_per_m": 455, "ligand's_intrinsic_charge_e": -0.44}, {"ligand": "OMe", "count": 1, "distances_Å": {"Si–O": 1.653}, "bond_order": 0.81, "relaxed_force_constant_N_per_m": 422, "ligand's_intrinsic_charge_e": -0.46}], "angles_degrees": {"C–Si–O": [106, 112], "O–Si–O": [106]}, "centre's_charge_e": {"intrinsic": 1.16, "Bader": 2.29}, "centre's_intrinsic_spin_population": 0.75, "dipole_moment_D": 0.96, "highest_filled_level_eV": -5.25, "orbital_gap_eV": 3.63, "zero_point_energy_kJ_per_mol": 470.4, "entropy_at_298_K_J_per_mol_K": 463, "strongest_harmonic_infrared_bands_[cm⁻¹,km/mol]": [[778, 105], [1141, 304], [1150, 145], [1208, 121], [3117, 106]], "atoms_Å": "Si 0.000 0.000 0.000; C 0.122 3.704 2.051; C 0.063 2.706 0.906; C 0.059 1.257 1.394; H 0.124 4.733 1.685; H 1.025 3.561 2.651; H -0.737 3.588 2.716; H 0.912 2.865 0.236; H -0.832 2.885 0.305; H -0.799 1.071 2.047; H 0.949 1.053 2.000; C -1.711 -0.254 -2.087; O -1.386 0.289 -0.827; H -0.950 -0.008 -2.832; H -1.814 -1.342 -2.035; H -2.665 0.170 -2.401; C 2.595 0.069 -0.776; O 1.230 0.226 -1.080; H 2.931 0.810 -0.044; H 3.167 0.209 -1.694; H 2.809 -0.930 -0.383"}}, {"species": "OMe", "name": "methoxyl radical", "formula": "CH3O", "smiles": "C[O]", "spin": "doublet", "⟨S²⟩_in_ωB97M-V": 0.754}], "run_times": ["search over shapes, conformers and spins, with the learned potential OrbMol-v2, 3 runs (5 to 26 atoms): 16 to 84 s each on 4 vCPUs (AMD EPYC).", "PBE0-D3(BJ) relaxations and vibrations, in the DFT code, 2 runs (21 to 26 atoms): 103 to 113 s each on 8 vCPUs (AMD EPYC).", "single points in four functionals, with PBE0's charges and bond orders, in the DFT code, 2 runs (21 to 26 atoms): 58 to 95 s each on 8 vCPUs (AMD EPYC).", "PBE0-D3(BJ) relaxations and vibrations, in the DFT code (5 atoms): 26 s on 4 vCPUs (AMD EPYC).", "single points in four functionals, with PBE0's charges and bond orders, in the DFT code (5 atoms): 17 s on 4 vCPUs (AMD EPYC).", "CCSD(T) in a triple-zeta basis, and MP2 in a quadruple-zeta one, in the DFT code (26 atoms): 24 s on one H200.", "CCSD(T) in a triple-zeta basis, and MP2 in a quadruple-zeta one, in the DFT code, in which at least one calculation stopped for want of memory (21 atoms): 85 s on 16 vCPUs (AMD EPYC).", "CCSD(T) in a triple-zeta basis, and MP2 in a quadruple-zeta one, in the DFT code (21 atoms): 930 s on 32 vCPUs (AMD EPYC).", "CCSD(T) in a triple-zeta basis, and MP2 in a quadruple-zeta one, in the DFT code (5 atoms): 16 s on 4 vCPUs (AMD EPYC).", "PBE0-D3(BJ) single points of the two unrelaxed fragments, in the DFT code (21 atoms): 6 s on 8 vCPUs (AMD EPYC)."]}